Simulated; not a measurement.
{"formula": "TlBr2F", "space_group": "C2/m", "property": "effective masses", "method": {"name": "r²SCAN+rVV10 without spin–orbit coupling or phonons, as the bare bands' conductivity masses, averaged over each edge's carriers at 300 K", "program": "The DFT code and BoltzTraP2 26.3.1", "known_error": "In our tests against HSE06 with spin–orbit coupling, r²SCAN's mean masses were 8% off for the electrons of 12 semiconductors and 13% off for the holes of nine, which were mostly too light."}, "notes": ["The layers lie in the ab plane.", "A carrier's mass is the harmonic mean over directions.", "The distance to the next band is the least at one k-point, among the states within 0.1 eV of the edge.", "Spin–orbit coupling on its heavy atoms can change the masses markedly.", "Coordinates of k are in the reciprocal axes of the conventional cell.", "The remaining notes are on the crystal's structure and ground state.", "The gap of a halide in r²SCAN+rVV10 is typically 25 to 35% too narrow, by our tests."], "caution": "Some of these results are doubtful; see the notes after them.", "structure": {"cell": {"a": 6.929, "b": 10.803, "c": 6.582, "beta": 107.95}, "sites": [["Tl", "4g", 0, 0.1647, 0], ["Br", "8j", 0.2393, 0.1689, 0.741], ["F", "4i", 0.1589, 0, 0.1794]], "relaxed_in": "r²SCAN+rVV10", "starting_structure": "a calculated one, made by putting other elements into a structure from the Materials Project or the Crystallography Open Database and relaxing it with the learned potential PET-OMat"}, "values": {"electron_mass_mₑ": 0.54, "electron_masses_by_direction_mₑ": {"along b": 0.46, "at 6° from c": 0.53, "at 6° from the normal to the bc plane": 0.67}, "electron_mass_within_layers_mₑ": 0.54, "electron_density_of_states_mass_mₑ": 0.52, "effective_density_of_conduction_states_at_300_K_per_cm3": 9.4e+18, "conduction_bottom_at": "Γ", "distance_to_the_next_conduction_band_eV": 0.82, "hole_mass_mₑ": 2.5, "hole_masses_by_direction_mₑ": {"at 9° from [101]": 1.5, "at 6° from [10−1]": 3.6, "along b": 4.1}, "hole_mass_within_layers_mₑ": 3.2, "hole_density_of_states_mass_mₑ": 5.2, "effective_density_of_valence_states_at_300_K_per_cm3": 3e+20, "valence_top_at": "zone-boundary point k = (0, 1, 0)", "distance_to_the_next_valence_band_eV": 0.03}, "ground_state": {"method": "r²SCAN+rVV10", "program": "dft", "energy_above_hull_meV_per_atom": 43, "magnetic_order": "none"}, "notes_on_the_results": {"notes": ["HSE06 puts the valence top near k = (0.4, 0, 0.27), so the holes' masses may differ from these.", "The remaining notes are on the crystal's structure and ground state.", "Another structure of this formula, one from Alexandria in space group Immm, lies 33 meV per atom below the crystal."]}, "run_times": {"this_property": ["r²SCAN+rVV10 single point with band energies, 5 runs (8 atoms, 45 k-points): from 7 s (bands at 75 k-points) to 10 s (bands at 320 k-points) on 16 vCPUs, summing to 38 s.", "r²SCAN+rVV10 single point with band energies (8 atoms, 45 k-points, bands at 13 k-points): 12 s on 4 vCPUs (Intel Xeon).", "BoltzTraP2, band interpolation and Boltzmann transport (8 atoms, 5 bands, 616 irreducible k-points): 37 s on 4 vCPUs (AMD EPYC).", "Together these used 13 vCPU-minutes."]}}